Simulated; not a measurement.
{"formula": "SrCuAs", "space_group": "P6_3/mmc", "property": "point defect", "of": {"defect": "interstitial H"}, "method": {"name": "r²SCAN supercell at one k-point, searched from several starting structures in PBEsol, corrected for its size, and set against HSE06's band edges", "program": "VASP 6.6.1, with our DFT code for the band edges and the permittivity, and pydefect 0.10.1 for the correction", "known_error": "Hydrogen's levels were 0.07 eV from measured ones on average in eight semiconductors; formation energies were 0.5 eV off for Schottky and Frenkel pairs, nearly all in halides, and a like calculation of neutral oxygen vacancies was 0.8 eV off."}, "notes": ["Charges from +1 to −1 were calculated, in a supercell of 48 atoms whose images lie 11.2 Å apart. There, at one mean-value k-point, away from Γ, VASP relaxed eleven defect structures with PBEsol, and then, with r²SCAN, the best at each charge that the defect held. A relaxation stops, often at its first step in the second functional, once it is predicted to gain under 4 meV more in the first or 8 meV in the second, and that gain is counted. One that runs out of steps may have up to 50 meV left. The size correction (after Kumagai and Oba) uses a static permittivity of 16.5 to 19.2 by axis.", "H₂ is taken as no richer than at 1000 K and 1 bar, and all else is at 0 K."], "caution": "Some of these results are doubtful; see the notes after them.", "values": {"host_band_gap_eV": 0.54, "stable_charges": [0, -1], "transition_levels": [{"charges": "0/-1", "above_valence_band_eV": 0.01, "below_conduction_band_eV": 0.53, "kind": "shallow acceptor"}], "formation_energy_with_fermi_level_at_valence_band_top_eV": {"0": 0.81, "-1": 0.82}, "formation_energy_with_fermi_level_in_mid_gap_eV": 0.55, "growth_for_these_energies": {"favours_the_defect": "most", "chemical_potentials_from_elements_at_0_K_eV": {"H": -0.71}, "in_equilibrium_with": ["H₂ gas at 1000 K and 1 bar"]}}, "structure": {"cell": {"a": 4.248, "c": 8.566}, "sites": [["Sr", "2a", 0, 0, 0], ["Cu", "2c", "1/3", "2/3", 0.25], ["As", "2d", "1/3", "2/3", 0.75]], "relaxed_in": "r²SCAN", "starting_structure": "a calculated one from the Materials Project"}, "ground_state": {"method": "r²SCAN", "program": "our DFT code", "energy_above_hull_meV_per_atom": 0, "magnetic_order": "none"}, "notes_on_the_results": {"notes": ["Aligned by the mean electrostatic potential, HSE06's valence-band top lies 0.31 eV below r²SCAN's, and its conduction-band bottom 0.13 eV above r²SCAN's, whose gap is 0.10 eV with the supercell's settings. Unless it is said below, a deep level stays put while those edges move, so its depth changes by that edge's shift.", "The level (0/−1) is shallow: no deeper state of its hole was found by a search that began in PBEsol, and a hydrogen-like model with a calculated band mass of 0.22 free-electron masses binds it by under 0.01 eV.", "At a charge of −1, it has 1 Cu at 1.62 Å and 3 Sr at 2.40 Å.", "With the Fermi level at the valence-band top, the formation energy is 1.93 eV at a charge of +1. By these runs that charge is never stable, and in a larger cell the defect may not keep it.", "Only its likeliest places were calculated, so a lower one may have been missed. With so narrow a gap in r²SCAN the bands are far from parabolic, so the band mass is rough, and so is a shallow level's depth. Only the nearest neighbours are listed, so longer bonds may be left out.", "The remaining notes are on the crystal's structure and ground state.", "In r²SCAN, a gap as narrow as this crystal's is often half the real one, or less."]}, "run_times": {"this_property": ["Our DFT code, r²SCAN single point (6 atoms, 81 k-points): 6 s on 4 vCPUs (AMD EPYC).", "Our DFT code, HSE06 single point with band energies, 2 runs (6 atoms, 196 k-points): 44 s (bands at 3 k-points) and 57 s (bands at 1 k-point) on 16 vCPUs (AMD EPYC).", "Our DFT code, r²SCAN single point with band energies (6 atoms, 196 k-points, bands at 4 k-points): 8 s on 4 vCPUs (AMD EPYC).", "Our DFT code, r²SCAN DFPT Γ-point phonons, permittivity and Born charges with their ground state (6 atoms, 405 k-points, further k-points of its own for the field's response): 66 s on 16 vCPUs (AMD EPYC).", "pydefect, finite-size charge corrections, 11 runs: 2 s each on 4 vCPUs, summing to 22 s.", "Its runs, timed or not, include those on the perfect crystal, and any on an element, but not those behind its hull of competing phases."]}}